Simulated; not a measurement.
{"material": "amorphous SiO₂/largely crystalline HfO₂ with an oxide layer of Mo, at 3.6×10¹⁴ cations/cm²", "family": "thinner and thicker dipole layers between amorphous silica and largely crystalline hafnia", "design": {"dopant": "Mo", "codopant": null, "share": 50, "cations": 4}, "added_cations_1e14_per_cm2": {"Mo": 3.63}, "method": "Learned potentials made this structure. NEP89 quenched the two films, and PET-MAD relaxed them, and then, with every mass set to 25 u, melted the middle of the stack at 5000 K, held it at 3200 K for 4.5 ps, cooled it to 1400 K in 9 ps and then to 100 K, and relaxed it. r²SCAN at 500 eV (PAW, Γ point, dipole correction) then relaxed it for up to 12 steps, towards 0.12 eV/Å. Atoms tagged 0 stayed where the potentials put them, and those tagged 2 moved as one body. The undoped stacks' and crystalline oxides' values were calculated beforehand in the DFT code, with the same PAW files. A threshold shift is the vacuum step of a blank, which is the same stack with a layer of HfO₂, less this stack's. The blank's layer has as many cations as this one. What HSE06 adds to the blank is taken from a blank with eight. No cell was tested for whether bonds still join the silica to the hafnia.", "check_against_measurements": "At this dose the method failed its check. With La, Al and Y, mean shifts from the blank were 0.165 V off, where predicting no shift gives 0.166, though the three came out in the measured order. From the stack with no layer, which wasn't the check's zero, they were 0.05 V off. The measured values were interpolated or scaled from other doses, and the other elements and quantities are unchecked at this one. No measured shift was compared for Mo.", "limits": "There is no silicon channel, gate metal or fixed charge, and the layer was put at the interface by hand. The potentials have no explicit long-range electrostatics. PET-MAD's energies favour large dipoles more than r²SCAN's do, so it probably exaggerates differences between layers. The slab's free faces can set its gap. The melt's height is fixed by an assumed volume for each oxide, which the added thickness mostly repeats.", "note": "This is one small glass. Its step scatters from glass to glass by 0.6 to 1.2 V, depending on the layer, so only the mean of many is a prediction. A state's shares are as the DFT code divides it among the atoms, and another division would give other shares.", "zero_of_the_shifts": "The blank only adds HfO₂ to HfO₂, which should shift nothing, yet its vacuum step lies 0.21 ± 0.05 V from that of the stack with no layer, for an unknown cause. So the zero of these shifts is unsure by about that much, and those from the blank were mostly more negative than the measured ones. This layer's mean shift is negative from the blank and positive from the stack with no layer, so the calculation doesn't show which way it moves a threshold.", "r2SCAN": {"vacuum_step_hafnia_less_silica_eV": -1.206, "slab_gap_eV": 1.955, "highest_filled_state_shares": {"Si": 0.0, "O": 0.95, "Hf": 0.05, "Mo": 0.0}, "lowest_empty_state_shares": {"Si": 0.0, "O": 0.36, "Hf": 0.05, "Mo": 0.59}, "threshold_shift_V": -0.396, "largest_force_left_eV_per_angstrom": 0.091, "dopants": {"Mo": {"effective_coordination_number": 4.37, "oxygen_bond_angstrom": 1.823, "share_of_its_oxygens_on_Si": 0.16, "share_of_its_oxygens_on_Hf": 0.58}}, "Si_O_Si_bridges": 46, "oxygens_on_one_Si": 4, "O_O_bonds": 0}, "structure_from_the_learned_potentials": {"cell_angstrom": [10.5, 10.5, 29.0], "elements": "Si Si O O Si O O Si O Si Si Si O O O O Si Si O O O O Si O O O O O Si O Si O O O O O Si O Si O Si O O O O O O O O O Si O Si Si Si Si O Si O O O O O Si Si O O O O O O Si O O O O O O Hf O O O O O Hf O O Hf O Hf O O Hf O O O Hf Hf O Hf Hf O O Hf O O O O Hf Hf O Hf Hf Hf O O O O Hf O O O O O O O Hf O Hf Hf O O Hf O O O O Hf Hf Hf O Hf O O O O O O O O O O Mo O O Mo O Mo Mo O", "tags": "1001111011100101110100101010010110101001110001111110100011100001001110101122122121122222211111211212222112122221212111122211111121222121212111221111111111111111", "positions_angstrom": [[5.571, 3.147, 14.11], [10.06, 7.42, 6.476], [2.42, 7.739, 7.615], [3.851, 8.001, 9.861], [10.172, 1.741, 13.295], [0.71, 3.489, 9.612], [6.428, 4.472, 10.767], [6.4, 3.985, 7.023], [5.344, 10.225, 10.665], [2.045, 0.349, 12.36], [7.365, 1.042, 12.784], [7.18, 6.887, 6.17], [9.618, 8.591, 7.528], [4.797, 1.967, 14.943], [2.889, 2.609, 8.539], [0.88, 9.168, 9.885], [10.17, 3.544, 10.809], [7.689, 4.572, 9.787], [6.654, 5.325, 6.08], [10.389, 4.97, 11.543], [2.307, 5.9, 5.819], [6.117, 7.909, 5.439], [4.962, 4.592, 11.405], [0.992, 3.598, 7.013], [4.009, 4.08, 10.224], [8.722, 7.001, 5.61], [10.035, 7.64, 11.46], [6.251, 1.048, 8.587], [8.091, 9.01, 7.893], [4.836, 3.754, 12.782], [3.432, 8.661, 8.465], [1.928, 0.836, 10.801], [3.63, 0.435, 12.688], [0.709, 1.144, 8.46], [8.695, 3.405, 10.205], [4.889, 4.062, 7.592], [9.335, 6.198, 11.487], [2.571, 5.163, 8.293], [4.986, 8.916, 6.064], [2.115, 7.18, 11.45], [1.542, 0.088, 9.404], [1.367, 9.377, 12.442], [0.806, 8.001, 5.572], [0.138, 6.085, 7.237], [6.625, 2.439, 6.442], [6.227, 10.408, 13.115], [7.438, 1.083, 11.139], [8.477, 6.121, 12.868], [10.26, 2.306, 11.803], [8.4, 6.0, 10.165], [3.72, 7.429, 11.362], [2.778, 10.134, 8.458], [0.972, 8.321, 11.288], [1.266, 2.675, 8.348], [3.678, 4.028, 8.659], [6.469, 0.862, 6.962], [4.565, 6.117, 11.681], [4.904, 10.025, 12.23], [6.93, 2.454, 13.494], [7.447, 4.266, 8.222], [7.717, 10.283, 6.906], [4.834, 8.659, 7.671], [3.55, 8.438, 5.378], [6.71, 0.234, 9.934], [1.484, 5.181, 7.067], [7.299, 7.582, 7.656], [1.164, 1.122, 13.485], [7.721, 9.551, 9.396], [8.882, 0.672, 13.362], [5.354, 0.035, 6.037], [4.366, 8.515, 12.38], [2.321, 7.546, 6.0], [8.752, 8.103, 15.359], [2.56, 3.392, 15.053], [3.56, 4.379, 23.571], [6.005, 7.874, 23.619], [5.651, 7.998, 16.391], [6.325, 6.122, 21.807], [7.442, 0.874, 22.087], [3.051, 3.872, 17.619], [3.604, 6.118, 21.61], [0.091, 6.385, 14.498], [10.387, 9.409, 17.755], [8.859, 9.621, 21.61], [7.442, 4.373, 22.093], [8.813, 7.874, 23.567], [3.559, 0.874, 23.562], [2.193, 7.871, 22.088], [6.0, 0.869, 23.612], [1.166, 7.846, 18.409], [10.262, 1.007, 16.373], [7.588, 6.178, 18.098], [9.064, 9.561, 19.55], [5.473, 4.253, 15.354], [8.806, 0.876, 23.563], [2.422, 0.633, 19.789], [8.954, 9.938, 16.198], [10.107, 6.121, 23.196], [10.22, 0.752, 19.574], [2.194, 4.373, 22.093], [4.858, 9.62, 23.19], [6.324, 2.624, 21.804], [1.079, 9.622, 21.809], [6.46, 4.317, 18.32], [7.84, 4.313, 19.933], [6.004, 4.369, 23.622], [7.86, 9.406, 17.877], [8.852, 2.627, 21.61], [4.856, 6.12, 23.198], [2.19, 0.874, 22.091], [3.603, 2.63, 21.612], [9.02, 6.153, 19.516], [7.445, 7.871, 22.092], [1.214, 0.642, 18.086], [1.074, 6.121, 21.801], [7.692, 0.96, 19.761], [5.54, 2.575, 17.695], [8.278, 2.874, 17.805], [9.328, 2.633, 19.567], [8.811, 4.379, 23.568], [3.606, 9.619, 21.606], [1.073, 2.622, 21.801], [4.843, 7.697, 19.487], [7.667, 7.933, 19.977], [10.461, 6.232, 17.974], [7.493, 0.715, 16.154], [9.764, 3.03, 16.296], [0.535, 2.677, 18.203], [10.106, 9.621, 23.197], [3.868, 5.867, 19.446], [0.755, 7.87, 23.618], [0.749, 0.874, 23.62], [4.855, 2.622, 23.197], [5.235, 4.534, 19.787], [0.754, 4.37, 23.618], [5.172, 5.794, 17.562], [3.562, 7.872, 23.561], [3.678, 9.547, 19.484], [10.104, 2.622, 23.195], [6.366, 7.868, 18.235], [2.427, 9.378, 17.88], [6.659, 0.972, 17.943], [6.329, 9.62, 21.799], [8.852, 6.124, 21.61], [2.722, 1.31, 16.802], [5.367, 10.054, 18.504], [6.658, 6.455, 14.509], [2.251, 4.619, 19.895], [10.206, 7.899, 19.837], [10.297, 4.481, 19.559], [3.853, 6.537, 14.764], [2.396, 6.257, 17.927], [1.252, 4.691, 18.201], [8.681, 4.932, 15.721], [9.859, 2.874, 14.362], [3.579, 2.752, 16.213], [2.395, 7.883, 19.993], [5.301, 6.341, 15.591], [8.923, 6.368, 14.675], [0.733, 4.383, 16.492]]}, "structure_after_r2SCAN": {"cell_angstrom": [10.5, 10.5, 29.0], "elements": "Si Si O O Si O O Si O Si Si Si O O O O Si Si O O O O Si O O O O O Si O Si O O O O O Si O Si O Si O O O O O O O O O Si O Si Si Si Si O Si O O O O O Si Si O O O O O O Si O O O O O O Hf O O O O O Hf O O Hf O Hf O O Hf O O O Hf Hf O Hf Hf O O Hf O O O O Hf Hf O Hf Hf Hf O O O O Hf O O O O O O O Hf O Hf Hf O O Hf O O O O Hf Hf Hf O Hf O O O O O O O O O O Mo O O Mo O Mo Mo O", "tags": "1001111011100101110100101010010110101001110001111110100011100001001110101122122121122222211111211212222112122221212111122211111121222121212111221111111111111111", "positions_angstrom": [[5.546, 3.265, 14.089], [10.06, 7.42, 6.476], [2.42, 7.739, 7.615], [3.838, 8.057, 9.876], [10.132, 1.761, 13.215], [0.701, 3.498, 9.6], [6.47, 4.551, 10.755], [6.4, 3.985, 7.023], [5.327, 10.266, 10.675], [2.017, 0.38, 12.359], [7.304, 1.096, 12.78], [7.18, 6.887, 6.17], [9.618, 8.591, 7.528], [4.649, 2.163, 14.873], [2.889, 2.609, 8.539], [0.884, 9.182, 9.892], [10.146, 3.487, 10.786], [7.713, 4.582, 9.761], [6.654, 5.325, 6.08], [10.357, 4.9, 11.558], [2.307, 5.9, 5.819], [6.117, 7.909, 5.439], [4.995, 4.657, 11.363], [0.992, 3.598, 7.013], [4.044, 4.084, 10.211], [8.722, 7.001, 5.61], [10.069, 7.606, 11.428], [6.251, 1.048, 8.587], [8.091, 9.01, 7.893], [4.846, 3.869, 12.755], [3.432, 8.661, 8.465], [1.949, 0.842, 10.793], [3.597, 0.46, 12.703], [0.709, 1.144, 8.46], [8.668, 3.381, 10.193], [4.889, 4.062, 7.592], [9.368, 6.171, 11.386], [2.571, 5.163, 8.293], [4.986, 8.916, 6.064], [2.132, 7.215, 11.481], [1.548, 0.095, 9.401], [1.315, 9.416, 12.45], [0.806, 8.001, 5.572], [0.138, 6.085, 7.237], [6.625, 2.439, 6.442], [6.188, 10.456, 13.128], [7.429, 1.093, 11.145], [8.351, 6.152, 12.653], [10.215, 2.155, 11.666], [8.51, 5.984, 10.02], [3.728, 7.474, 11.37], [2.778, 10.134, 8.458], [0.981, 8.339, 11.292], [1.266, 2.675, 8.348], [3.678, 4.028, 8.659], [6.469, 0.862, 6.962], [4.612, 6.183, 11.591], [4.875, 10.068, 12.235], [6.884, 2.516, 13.465], [7.447, 4.266, 8.222], [7.717, 10.283, 6.906], [4.834, 8.659, 7.671], [3.55, 8.438, 5.378], [6.701, 0.24, 9.937], [1.484, 5.181, 7.067], [7.299, 7.582, 7.656], [1.122, 1.172, 13.469], [7.71, 9.554, 9.399], [8.817, 0.683, 13.411], [5.354, 0.035, 6.037], [4.364, 8.554, 12.396], [2.321, 7.546, 6.0], [8.438, 8.253, 15.05], [2.504, 3.656, 14.741], [3.108, 4.563, 23.16], [5.554, 8.058, 23.208], [5.309, 8.196, 15.94], [5.874, 6.306, 21.396], [6.99, 1.058, 21.676], [2.754, 4.065, 17.371], [3.153, 6.302, 21.2], [-0.115, 6.578, 14.334], [9.974, 9.588, 17.348], [8.407, 9.805, 21.199], [6.991, 4.557, 21.682], [8.361, 8.058, 23.156], [3.107, 1.058, 23.151], [1.742, 8.055, 21.677], [5.549, 1.053, 23.201], [0.749, 8.029, 17.996], [9.891, 1.209, 16.036], [7.192, 6.394, 17.66], [8.638, 9.742, 19.136], [5.6, 4.429, 15.286], [8.355, 1.06, 23.152], [1.997, 0.812, 19.396], [8.594, 10.155, 15.768], [9.655, 6.305, 22.785], [9.782, 0.931, 19.174], [1.742, 4.557, 21.682], [4.407, 9.804, 22.779], [5.872, 2.808, 21.393], [0.627, 9.806, 21.398], [6.064, 4.495, 17.84], [7.417, 4.502, 19.494], [5.553, 4.553, 23.211], [7.447, 9.6, 17.466], [8.401, 2.811, 21.199], [4.404, 6.304, 22.787], [1.739, 1.058, 21.68], [3.152, 2.814, 21.201], [8.574, 6.342, 19.108], [6.994, 8.055, 21.681], [0.796, 0.812, 17.708], [0.623, 6.305, 21.39], [7.257, 1.133, 19.366], [5.091, 2.712, 17.412], [7.86, 3.032, 17.408], [8.887, 2.81, 19.18], [8.359, 4.563, 23.157], [3.155, 9.803, 21.195], [0.622, 2.806, 21.39], [4.392, 7.873, 19.076], [7.221, 8.115, 19.563], [10.047, 6.379, 17.584], [7.129, 0.912, 15.786], [9.429, 3.24, 15.97], [0.117, 2.879, 17.859], [9.654, 9.805, 22.786], [3.478, 6.01, 19.024], [0.304, 8.054, 23.207], [0.298, 1.058, 23.209], [4.404, 2.806, 22.786], [4.865, 4.725, 19.342], [0.302, 4.554, 23.208], [4.784, 6.041, 17.173], [3.111, 8.056, 23.15], [3.244, 9.714, 19.086], [9.653, 2.806, 22.784], [5.933, 8.081, 17.846], [2.018, 9.562, 17.475], [6.249, 1.118, 17.555], [5.878, 9.804, 21.388], [8.401, 6.308, 21.199], [2.267, 1.521, 16.438], [4.947, 10.195, 18.098], [6.468, 6.62, 14.143], [1.835, 4.8, 19.51], [9.77, 8.077, 19.411], [9.875, 4.67, 19.2], [3.663, 6.506, 14.342], [1.974, 6.417, 17.538], [0.82, 4.882, 17.871], [8.425, 5.075, 15.458], [9.75, 3.045, 14.061], [3.279, 2.915, 16.028], [1.937, 8.091, 19.586], [5.1, 6.503, 15.213], [8.709, 6.525, 14.437], [0.482, 4.512, 16.142]]}, "run_times": ["melt and quench of 2 cells with the learned potential PET-MAD, 64 runs (160 atoms): 2,015 to 5,347 s each on 4 vCPUs (AMD EPYC, Intel Xeon).", "r²SCAN relaxation, 128 runs (160 atoms): 120 to 696 s each on 16 vCPUs (AMD EPYC, Intel Xeon).", "HSE06 single point, 4 runs (160 atoms): 704 to 788 s each on 16 vCPUs (AMD EPYC, Intel Xeon)."]}